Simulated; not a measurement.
{"formula": "Ba2SiO4", "space_group": "Pnma", "property": "surface energy and band edges", "of": {"face": "(1 0 0)", "termination": "Ba, with 3 O at 0.24 Å, Si at 0.83 Å and BaO at 2.47 Å beneath it as cut"}, "method": {"name": "r²SCAN on a slab, with HSE06 for the band edges that are marked so", "program": "dft", "known_error": "In our tests on ten faces, ionisation energies were on average 0.4 eV off in HSE06 and 0.8 in r²SCAN, and up to 1.1 and 1.7 too low (MgO), and seven faces' affinities 0.3 and 0.4 eV off on average, and up to 0.9 and 1.2; the surface energy is untested."}, "notes": ["The band edges are the crystal's own, and leave out the face's states in the gap.", "The cut isn't flat, but goes round some atoms.", "The cut breaks 37.0 Ba–O (2.70 to 3.23 Å) bonds per nm², for the two new faces together.", "The slab is bare and stoichiometric. A learned potential (PET-OMat) chose its cut and starting positions, from which r²SCAN relaxed it, with its middle held. A reconstruction may have been missed.", "The remaining notes are on the crystal's structure and ground state.", "The gap in r²SCAN is typically 20 to 30% too narrow, by our tests."], "caution": "Some of these results are doubtful; see the notes after them.", "structure": {"cell": {"a": 7.521, "b": 5.802, "c": 10.257}, "sites": [["Ba", "4c", 0.0086, 0.25, 0.1943], ["Ba", "4c", 0.3389, 0.25, 0.9155], ["Si", "4c", 0.272, 0.25, 0.5794], ["O", "4c", 0.194, 0.25, 0.4291], ["O", "4c", 0.4886, 0.25, 0.584], ["O", "8d", 0.1929, 0.0189, 0.6499]], "relaxed_in": "r²SCAN", "starting_structure": "a calculated one from the Materials Project", "slab": {"atoms": 84, "thickness_A": 22.6, "surface_cell": {"a": 5.8, "b": 10.26, "gamma": 90.0}}}, "values": {"surface_energy_J_per_m2": 0.93, "ionisation_energy_eV": 5.31, "electron_affinity_eV": -0.09, "ionisation_energy_hse06_eV": 6.04, "electron_affinity_hse06_eV": -0.38, "gap_at_face_eV": 3.47, "filled_surface_states_above_valence_top_eV": 0.68, "empty_surface_states_below_conduction_bottom_eV": 1.24, "tensile_surface_stress_averaged_over_directions_N_per_m": 0.4, "outer_atoms_move_out_from_slab_middle_A": {"Ba": 0.08}}, "ground_state": {"method": "r²SCAN", "program": "dft", "energy_above_hull_meV_per_atom": 0, "magnetic_order": "none"}, "notes_on_the_results": {"notes": ["The lowest of the face's empty states lies only 1.15 eV under the vacuum level, and so may reach well outside the face."]}, "run_times": {"this_property": ["The learned potential PET-OMat, first guess at the structure, which DFT may not use (28 atoms): 12 s on 4 vCPUs (Intel Xeon).", "The learned potential PET-OMat, screening and relaxations of candidate slabs, 3 runs (at most 128 atoms): from 2.0 min (1 face) to 8.9 min (13 faces) on 16 vCPUs (Intel Xeon), summing to 14 min.", "r²SCAN relaxation in a fixed cell, 6 runs (cell with vacuum): from 86 s (28 atoms, 9 k-points, 6 steps) to 7.3 min (84 atoms, 6 k-points, 7 steps) on 16 vCPUs (AMD EPYC), summing to 22 min.", "r²SCAN single point, 6 runs: from 20 s (28 atoms, 36 k-points) to 46 s (28 atoms, 12 k-points, cell with vacuum) on 4 vCPUs (AMD EPYC), summing to 3.1 min.", "r²SCAN single point, 6 runs (cell with vacuum): from 32 s (56 atoms, 6 k-points) to 99 s (84 atoms, 8 k-points) on 16 vCPUs (AMD EPYC), summing to 5.8 min.", "r²SCAN single point with band energies, 3 runs (cell with vacuum): from 1.9 min (56 atoms, 12 k-points, bands at 22 k-points) to 6.2 min (84 atoms, 8 k-points, bands at 18 k-points) on 16 vCPUs (AMD EPYC), summing to 11 min.", "r²SCAN single point with band energies (28 atoms, 18 k-points, bands at 1 k-point): 20 s on 4 vCPUs (AMD EPYC).", "HSE06 single point with band energies (28 atoms, 18 k-points, bands at 1 k-point): 2.0 min on 16 vCPUs (Intel Xeon).", "HSE06 single point, 3 runs (cell with vacuum): from 3.3 min (28 atoms, 6 k-points) to 16 min (56 atoms, 6 k-points) on 16 vCPUs (AMD EPYC), summing to 29 min.", "Together these used 23 vCPU-hours.", "These runs were for 3 cuts of its faces together."]}}